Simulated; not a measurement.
{"formula": "KAs4O6Br", "space_group": "P6/mmm", "property": "core-level binding energy in X-ray photoemission", "of": {"line": "K 2p3/2"}, "method": {"name": "HSE06 without the valence electrons' spin–orbit coupling, with a core electron taken out of one atom in a supercell of 36 atoms, and the valence electrons relaxed (ΔSCF)", "program": "dft", "known_error": "In our tests without moments, this calculation in HSE06 missed 25 measured lines of B to Ti by 0.45 eV on average, mostly on the low side."}, "notes": ["The hole leaves the supercell charged. The DFT code adds 0.64 eV for its periodic images, with the electrons' permittivity of 2.9 to 4.2 that it gives in r²SCAN.", "Counted from the valence band's top, an energy tells as much of that top as of the atom's charge, and a spectrum that is counted from the Fermi level would lie higher.", "The energies are the calculation's own, with no measured line to set their scale. In the supercell, the DFT code's search for a lower state of the electrons was off. Satellites, vibrations and surfaces are left out.", "The remaining notes are on the crystal's structure and ground state.", "The gap in r²SCAN+rVV10 is typically 20 to 30% too narrow, by our tests."], "values": {"binding_energy_from_the_valence_band_top_eV": 290.7, "counted_from": "the valence band's top"}, "structure": {"cell": {"a": 5.252, "c": 8.805}, "sites": [["K", "1a", 0, 0, 0], ["As", "4h", "1/3", "2/3", 0.2908], ["O", "6i", 0.5, 0, 0.1799], ["Br", "1b", 0, 0, 0.5]], "relaxed_in": "r²SCAN+rVV10", "starting_structure": "a measured one from the Crystallography Open Database"}, "ground_state": {"method": "r²SCAN+rVV10", "program": "dft", "energy_above_hull_meV_per_atom": 0, "magnetic_order": "none"}, "notes_on_the_results": {"notes": ["The same calculation in plain r²SCAN gives 293.81 eV. Part of that difference is the core's own, and alike in all of the element's crystals."]}, "run_times": {"this_property": ["HSE06 single point (12 atoms, 24 k-points): 8 s on 16 vCPUs (AMD EPYC).", "r²SCAN DFPT permittivity and Born charges with their ground state (12 atoms, 75 k-points, further k-points of its own for the field's response): 12 s on 16 vCPUs (AMD EPYC).", "pydefect, image-charge correction: 3 s on 4 vCPUs (AMD EPYC).", "HSE06 ΔSCF core-level binding energy from a ground state and a spin-polarised core-hole run (36 atoms, 2×2×2 k-mesh): 5.3 min on 16 vCPUs (AMD EPYC).", "r²SCAN+rVV10 single point (12 atoms, 24 k-points): 6 s on 4 vCPUs (AMD EPYC).", "r²SCAN single point (12 atoms, 24 k-points): 5 s on 4 vCPUs (AMD EPYC).", "r²SCAN ΔSCF core-level binding energy from a ground state and a spin-polarised core-hole run (36 atoms, 2×2×2 k-mesh): 17 s on 16 vCPUs (Intel Xeon).", "Together these used 95 vCPU-minutes."]}}